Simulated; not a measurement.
{"formula": "Hf3SnO8", "space_group": "P2", "property": "point defect", "of": {"defect": "interstitial H"}, "method": {"name": "r²SCAN supercell at one k-point, searched from several starting structures in PBEsol, corrected for its size, and set against HSE06's band edges", "program": "VASP 6.6.1, with our DFT code for the band edges and the permittivity, and pydefect 0.10.1 for the correction", "known_error": "Hydrogen's levels were 0.07 eV from measured ones on average in eight semiconductors, though in wide gaps it came out deep where a shallow state is also seen; formation energies were 0.5 eV off for Schottky and Frenkel pairs, nearly all in halides, and a like calculation of neutral oxygen vacancies was 0.8 eV off."}, "notes": ["Charges from +1 to −1 were calculated, in a supercell of 96 atoms whose images lie 11.3 Å apart. There, at one mean-value k-point, away from Γ, VASP relaxed eleven defect structures with PBEsol, and then, with r²SCAN, the best at each charge that the defect held. A relaxation stops, often at its first step in the second functional, once it is predicted to gain under 4 meV more in the first or 8 meV in the second, and that gain is counted. One that runs out of steps may have up to 50 meV left. The size correction (after Kumagai and Oba) uses a static permittivity of 17 to 21 by axis.", "Only its likeliest places were calculated, so a lower one may have been missed. Only the nearest neighbours are listed, so longer bonds may be left out. HSE06 often makes so wide a gap too narrow, by a few tenths of an eV or, in the widest, by over 2 eV, so levels may lie further from one edge or both than is given, and one just inside the true gap may be missed. The edges' error also passes into the formation energies of charged states, and of those with a shallow or localised carrier.", "The remaining notes are on the crystal's structure and ground state.", "The gap in r²SCAN is typically 20 to 30% too narrow, by our tests."], "caution": "Some of these results are doubtful; see the notes after them.", "structure": {"cell": {"a": 4.882, "b": 5.728, "c": 5.217, "beta": 90.51}, "sites": [["Hf", "1a", 0, 0, 0], ["Hf", "1b", 0, 0.6424, 0.5], ["Hf", "1c", 0.5, 0.4998, 0], ["Sn", "1d", 0.5, 0.1474, 0.5], ["O", "2e", 0.2208, 0.7115, 0.83], ["O", "2e", 0.231, 0.9239, 0.329], ["O", "2e", 0.2729, 0.4225, 0.3251], ["O", "2e", 0.2752, 0.2105, 0.8249]], "relaxed_in": "r²SCAN", "starting_structure": "a calculated one from the Materials Project"}, "values": {"host_band_gap_eV": 5.51, "stable_charges": [1, -1], "further_charges_may_be_stable": true, "transition_levels": [{"charges": "+1/-1", "above_valence_band_eV": 4.63, "below_conduction_band_eV": 0.88}], "formation_energy_with_fermi_level_at_valence_band_top_eV": {"+1": -2.34, "-1": 6.92}, "formation_energy_with_fermi_level_in_mid_gap_eV": 0.42, "growth_for_these_energies": {"favours_the_defect": "most", "chemical_potentials_from_elements_at_0_K_eV": {"H": -0.71}, "in_equilibrium_with": ["H₂ gas at 1000 K and 1 bar"]}}, "ground_state": {"method": "r²SCAN", "program": "our DFT code", "energy_above_hull_meV_per_atom": 34, "magnetic_order": "none"}, "notes_on_the_results": {"notes": ["Aligned by the mean electrostatic potential, HSE06's valence-band top lies 0.75 eV below r²SCAN's, and its conduction-band bottom 0.34 eV above r²SCAN's, whose gap is 4.41 eV with the supercell's settings. These values leave out spin–orbit coupling, which hardly changes the ground state's gap. Unless it is said below, a deep level stays put while those edges move, so its depth changes by that edge's shift.", "The level (+1/−1) takes more than one electron at once, but there the charge 0 lies 0.09 eV higher with its electron self-trapped (and its self-interaction taken out), so near that a negative U isn't shown.", "At a charge of +1, it has 1 O at 1.02 Å. At a charge of −1, it has 2 Hf at 1.89 to 1.96 Å and 3 O at 2.05 to 2.18 Å.", "The following capture's numbers are only for information, and aren't settled, since one of its two states is never stable. At a charge of 0 the defect can capture a hole from the valence-band top, which frees 4.72 eV. The atoms then move, by 2.2 amu^½ Å in mass-weighted distance, and give 1.49 eV to phonons, so the emission peaks at 3.23 eV. Of that relaxation, 0.33 eV is the correction for the cell's size, mostly for the ions' polarisation beyond it. The motion and its forces are only those within the cell. By the forces that set off that motion, the phonons' mean energy is 69 meV, and so the Huang–Rhys factor is 21. That makes the band 0.76 eV wide at half its height in the cold, and 0.81 eV at 300 K. The two states' parabolas cross 1.8 eV up, which is the classical barrier to capture without light. Any error in HSE06's gap passes into these energies. This capture is at the level (+1/0), 4.72 eV above the valence-band top and 0.79 eV below the conduction-band bottom. That isn't among the levels above, since the state at a charge of 0 misses being stable by 0.09 eV where it comes nearest. In that state the electron traps itself. 41% of its orbital is on one Sn, with 30% in all on four O nearby. The Sn's 6 bonds to O, of 2.04 to 2.12 Å, lengthen by between 0.06 and 0.21 Å.", "With the Fermi level at the valence-band top, the formation energy is 2.38 eV at a charge of 0. By these runs that charge is never stable.", "H₂ is taken as no richer than at 1000 K and 1 bar, and all else is at 0 K. Steam and hydrogen's other gaseous compounds are counted only as solids at 0 K, so in a crystal that hydrogen reduces easily the true formation energy is higher. With the Fermi level less than 2.34 eV above the valence-band top its energy is below zero, so it would form until it had pushed the Fermi level back."]}, "run_times": {"this_property": ["Our DFT code, r²SCAN single point (12 atoms, 72 k-points): 16 s on 4 vCPUs (Intel Xeon Platinum 8488C).", "Our DFT code, HSE06 single point with band energies (12 atoms, 36 k-points, bands at 2 k-points): 48 s on 16 vCPUs (AMD EPYC).", "Our DFT code, r²SCAN single point with band energies (12 atoms, 128 k-points, bands at 4 k-points): 18 s on 4 vCPUs (Intel Xeon 6975P-C).", "Our DFT code, r²SCAN DFPT Γ-point phonons, permittivity and Born charges with their ground state (12 atoms, 72 k-points, further k-points of its own for the field's response): 28 s on 16 vCPUs (AMD EPYC).", "pydefect, finite-size charge corrections, 20 runs: 2 to 3 s each on 4 vCPUs (Intel Xeon), summing to 41 s.", "Its runs, timed or not, include those on the perfect crystal, and any on an element, but not those behind its hull of competing phases."]}}